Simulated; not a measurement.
{"formula": "V2O5", "space_group": "Pbam", "property": "Bader charges", "method": {"name": "r²SCAN, with Bader's analysis of the density", "program": "our DFT code", "known_error": "In our tests on over 100 crystals, our DFT code's and VASP's mean charges of an element differed by 0.01 e in the median, and by about 0.3 e at most, in perchlorates, where our DFT code's match a calculation with all the electrons."}, "notes": ["Sites are numbered by element in the order of the structure's list, and are given only where an element's atoms differ by 0.05 e or more.", "A Bader charge is not an oxidation state: in a salt it's usually smaller, and in an alloy it also counts how the atoms share the space.", "Our own script averages the atoms' charges, and gives any maximum of the density on a bond between two like atoms of a non-metal or metalloid to those atoms.", "The remaining notes are on the crystal's structure and ground state.", "The gap in r²SCAN is typically 20 to 30% too narrow, by our tests."], "caution": "The crystal's structure or ground state is in some doubt; see the notes after the results.", "values": {"mean_charges_e": {"V": 2.32, "O": -0.93}, "charges_of_unlike_sites_e": {"O1": -0.98, "O2": -0.85, "O3": -0.98}, "mean_basin_volumes_Å3": {"V": 7.2, "O": 15.8}}, "structure": {"cell": {"a": 4.874, "b": 12.17, "c": 3.222}, "sites": [["V", "4g", 0.1266, 0.1363, 0], ["O", "2a", 0, 0, 0], ["O", "4g", 0.1522, 0.7922, 0], ["O", "4h", 0.2153, 0.6284, 0.5]], "relaxed_in": "r²SCAN", "starting_structure": "a calculated one from the Alexandria database"}, "ground_state": {"method": "r²SCAN", "program": "our DFT code", "energy_above_hull_meV_per_atom": 62, "magnetic_order": "none"}, "notes_on_the_results": {"notes": ["The basins leave out 2% of the cell, where the density is under 0.001 electrons per bohr³.", "The remaining notes are on the crystal's structure and ground state.", "The crystal lies 62 meV per atom above another structure of this formula, one from our own calculations in space group P4/n.", "Another structure of this formula, a measured one (COD 2020756) in space group Pmmn, lies 50 meV per atom below the crystal."]}, "run_times": {"this_property": ["Our DFT code, r²SCAN single point with Bader charges (14 atoms, 192 k-points): 20 s on 4 vCPUs (AMD EPYC)."]}}